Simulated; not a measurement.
{"step": "SiCl2F2* → SiClF2* + Cl*", "face": "NiSi(010)", "about": "Part of a network of reactions for the thermal atomic layer deposition of NiSi on itself. The slab was cut from the crystal at rev-vdW-DF2's lattice (a = 5.156, b = 3.364, c = 5.600 Å), and is 6.7 Å thick, with its lowest 40% of atoms held and Ni and Si outermost. In rev-vdW-DF2 its surface energy is 16% above that of the lowest face that was tried, (111), at chemical potentials midway between those of the film's equilibria with its two neighbouring solids. In rev-vdW-DF2's tests of this slab with Cl, CO and an adatom, a finer k-mesh than the energies' moved an energy of adsorption by up to 0.01 eV (0.9%), a wider cell (where the site was the same) by 0.05 eV (3.9%), and more held layers by 0.03 eV (2.3%), where the percentages are of those energies' mean size. Large adsorbates in the wide cell also shift the top atoms sideways, by up to 0.5 Å, which those tests don't cover. ", "method": "Plane-wave PAW DFT in our DFT code. rev-vdW-DF2 made the structures and vibrations, from starts that learned potentials proposed, and r²SCAN+rVV10, optB88-vdW and RPBE are single points on those structures. optB88-vdW is close kin to rev-vdW-DF2, so their agreement shows little, and RPBE has no dispersion, so it binds large fragments too weakly. A star marks what is adsorbed. Each fragment is alone in its cell on a clean face, where a film that grows is crowded and rough. Energies are electronic, with no zero-point energy unless they say so. The slab is Ni40Si40, with its lowest 32 atoms held, in a cell of 1.16 nm² by 25 Å, with a dipole correction. Its k-mesh is 2×2 shifted for structures and 3×3 shifted for energies, which are extrapolated from a Gaussian smearing of 0.2 eV. Each energy had a search for lower electronic states. rev-vdW-DF2's also tested for a magnet, and the other methods have spin only where it found one. Wavenumbers are with the slab held still, so by the reduced mass the stretch of a bond to one of its atoms is too low, by up to about half where that atom is much the lighter. Reactants and products are each at their lowest found, and apart, from runs that aren't among those timed here. For a metal complex that any cycle doses, a whole silane, H2, O2, O3 and N2O, that is only among the forms in which it lands from the gas. Free molecules and solids were relaxed in rev-vdW-DF2 too, in cells and meshes of their own, and each method has one cutoff for them and the slab. Atoms count as bonded within 1.22 times the sum of their covalent radii plus 0.1 Å, and hollows of different stacking aren't told apart.", "search": "The learned potential PET-MAD began 18 scans and 40 guesses with the bonds half made, and refined the lowest, which it also tried at 24 other places. Another learned potential climbed from 32 copies of the lowest tops. DFT tried 4 of the lowest paths, and a lower one may exist. Moves between sites and conformers are taken to be faster than the step. One calculator jumped between all these structures, which is the likely cause of any warning on its trajectory's energy.", "known_errors": ["Against 15 barriers of small molecules on Ru, Rh, Ir and NiAl, derived from measurements (three are those of functionals that match molecular beams, one of them RPBE), the mean absolute error was 0.41 eV (46% of the mean size) in rev-vdW-DF2, 0.50 (55%) in r²SCAN+rVV10, 0.35 (39%) in optB88-vdW and 0.16 (18%) in RPBE. On average rev-vdW-DF2 put the 7 from the gas 0.56 eV (77%) too low, the 5 splittings on the surface 0.29 eV (31%) too low and the 3 recombinations 0.28 eV (22%) too high. In rev-vdW-DF2, 29 differences between them of over 0.2 eV (0.87 on average) were 58% off, and 86% had the right sign. So rev-vdW-DF2 missed our pass mark (0.2 eV and 25%, with differences under 50% off and 85% right in sign). RPBE met it. Trends between faces are barely tested. No measured case had a halogen, a precursor or a large ligand, or was on Mo or a silicide.", "A random 162 steps were searched again on PET-MAD alone, about three times as hard and from another seed. In rev-vdW-DF2 its top was over 0.1 eV lower (about 14% of a typical barrier) in 24, and that much higher in 11. Only 10 of the lower ones were converged saddles that lead to the products, and those were at most 0.5 eV lower.", "As a test of the program alone, VASP made r²SCAN+rVV10 single points on the same structures for 1099 steps of smaller fragments without spin. Its barriers differed from our DFT code's by a mean 0.004 eV (0.6% of their mean size), and by at most 0.03."], "outcome": "The top is a saddle that was converged on DFT's forces, with a negative curvature along its mode. DFT relaxations from its two sides gave the structures before and after it. Those could stop at 0.05 eV/Å, so either may be a shelf and no true minimum.", "top_above_the_reactants_eV": {"rev-vdW-DF2": 0.42, "r²SCAN+rVV10": 0.43, "optB88-vdW": 0.45, "RPBE": 0.7, "range": "0.28 eV, 56% of their mean size (0.03 eV without RPBE)"}, "top_above_the_free_molecule_eV": {"rev-vdW-DF2": 0.1, "r²SCAN+rVV10": 0.05, "optB88-vdW": 0.03, "RPBE": 0.92, "range": "0.89 eV, 324% of their mean size (0.07 eV without RPBE)", "signs": "too near zero to tell"}, "reaction_energy_eV": {"rev-vdW-DF2": -1.07, "r²SCAN+rVV10": -1.25, "optB88-vdW": -1.02, "RPBE": -0.68, "range": "0.57 eV, 57% of their mean size (0.23 eV without RPBE)", "signs": "agree"}, "rates": {"about": "By transition-state theory, at kT/h over the highest in free energy of the top and the two sides, with no tunnelling, diffusion or count of equivalent paths. Where two fragments meet, a constant is per site, and is to be multiplied by both coverages. The adsorbate's atoms vibrate harmonically on a rigid slab, with imaginary modes and those under 50 cm⁻¹ raised to that, which understates the entropy of what is loosely bound.", "°C": [200, 300, 400], "forward": {"rev-vdW-DF2_zero_point_change_to_the_top_eV": -0.02, "rev-vdW-DF2_prefactor_over_the_top_at_300_°C_per_s": "1.0e+12", "log10_rate_constant_per_s": {"rev-vdW-DF2": [7.8, 8.5, 9.1], "r²SCAN+rVV10": [7.6, 8.4, 9.0], "optB88-vdW": [7.5, 8.3, 8.9], "RPBE": [4.8, 6.1, 7.0], "range": [3.0, 2.4, 2.1], "range_without_RPBE": [0.3, 0.2, 0.2]}}, "backward": {"rev-vdW-DF2_zero_point_change_to_the_top_eV": 0.0, "rev-vdW-DF2_prefactor_over_the_top_at_300_°C_per_s": "2.8e+12", "log10_rate_constant_per_s": {"rev-vdW-DF2": [-3.4, -0.6, 1.3], "r²SCAN+rVV10": [-5.5, -2.4, -0.2], "optB88-vdW": [-3.2, -0.4, 1.5], "RPBE": [-2.3, 0.3, 2.1], "range": [3.2, 2.7, 2.3], "range_without_RPBE": [2.3, 2.0, 1.7]}}, "from_the_gas": {"about": "Of an ideal gas that is trapped at every collision, and then either leaves or takes this step, on 15 sites a nm².", "collisions_per_site_and_s_at_10_Pa": [6900.0, 6300.0, 5800.0], "log10_chance_per_collision": {"rev-vdW-DF2": [-5.5, -5.1, -4.8], "r²SCAN+rVV10": [-4.9, -4.6, -4.4], "optB88-vdW": [-4.7, -4.5, -4.3], "RPBE": [-14.2, -12.3, -10.9], "range": [9.5, 7.8, 6.6], "range_without_RPBE": [0.8, 0.6, 0.5]}}}, "in_rev-vdW-DF2": {"apart": {"SiCl2F2*": "no bond to the slab", "Cl*": "Cl to 1 Si", "SiClF2*": "Si to 1 Si; Cl to 1 Ni"}, "along_the_path": {"before": {"eV_against_the_top_on_the_structures_mesh": -0.39, "parting_Si2–Cl5_Å": 2.03, "bonded": "no bond to the slab"}, "top": {"eV_against_the_top_on_the_structures_mesh": 0.0, "parting_Si2–Cl5_Å": 2.14, "bonded": "Si to 1 Si; Cl to 1 Ni"}, "after": {"eV_against_the_top_on_the_structures_mesh": -1.31, "parting_Si2–Cl5_Å": 3.32, "bonded": "Si to 1 Si; Cl to 1 Si"}}, "at_the_top": {"bonds_to_the_slab_Å": {"Si2–Si(s)": [2.89], "Cl5–Ni(s)": [2.48]}, "own_bonds_Å": {"F1–Si2": 1.6, "Si2–F3": 1.6, "Si2–Cl4": 2.06, "Si2–Cl5": 2.14}, "bader_charge_e": -0.23, "bader_charges_e": {"F1": -0.84, "Si2": 2.9, "F3": -0.87, "Cl4": -0.73, "Cl5": -0.69}, "work_function_eV": {"clean": 5.01, "with_it": 5.43}, "d_band_centre_of_the_bonded_atoms_when_clean_eV": -1.77, "largest_move_of_a_slab_atom_Å": 0.16, "wavenumbers_cm-1": "105i 26 27 51 73 88 144 173 196 290 307 403 537 816 859", "structure_Å": "F1 0.00 0.00 4.49; Si2 0.11 -0.37 2.94; F3 -1.44 -0.36 2.53; Cl4 1.03 -2.21 3.06; Cl5 1.30 1.33 2.43; Si(s) 0.42 -0.65 0.08; Ni(s) 1.97 1.11 0.05"}}, "notes": ["SiCl2F2* is taken as it lands from the gas, with no full bond from its Si to the slab. A form with one may be much lower, and may be the one in which it lands on another face.", "In RPBE the reactant lies above the free molecule at this structure, so that method's rates here mean little."], "run_times": ["a search for a fragment's poses with the learned potential PET-MAD (85 atoms): 623 s on 16 vCPUs (Intel Xeon).", "a search for a step's saddles with the learned potential PET-MAD (85 atoms): 1,921 s on 16 vCPUs (Intel Xeon).", "rev-vdW-DF2 search for a saddle and its ends in our DFT code, with the learned potential PET-MAD choosing the steps, 2 runs (85 atoms): 811 to 1,127 s each on 16 vCPUs (AMD EPYC, Intel Xeon).", "rev-vdW-DF2 relaxation of a slab in our DFT code (80 atoms): 40 s on 16 vCPUs (Intel Xeon).", "rev-vdW-DF2 single point on a slab in our DFT code, with a search for lower electronic states, 3 runs (80 to 85 atoms): 38 to 545 s each on 16 vCPUs (AMD EPYC, Intel Xeon).", "r²SCAN+rVV10 single point on a slab in our DFT code, with a search for lower electronic states, 2 runs (80 to 85 atoms): 245 to 477 s each on 16 vCPUs (Intel Xeon).", "optB88-vdW single point on a slab in our DFT code, with a search for lower electronic states, 2 runs (80 to 85 atoms): 35 to 41 s each on 16 vCPUs (AMD EPYC).", "RPBE single point on a slab in our DFT code, with a search for lower electronic states, 2 runs (80 to 85 atoms): 28 to 53 s each on 16 vCPUs (AMD EPYC, Intel Xeon).", "searches for saddles and their ends with a learned potential, and not DFT (85 atoms): 23 s on one shared H100.", "rev-vdW-DF2 force constants of an adsorbate by finite differences in our DFT code (85 atoms): 614 s on 16 vCPUs (AMD EPYC)."]}